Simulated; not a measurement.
{"formula": "Sb2As", "space_group": "C2/m", "property": "electric field gradients and quadrupole couplings", "method": {"name": "r²SCAN+rVV10", "program": "dft", "known_error": "In our tests on 74 crystals, 83 quadrupole couplings of various elements lay typically 10% from the measured ones, and within 25% four times in five, though small ones can be far off."}, "notes": ["The gradients are for atoms at rest. Vzz is the tensor's principal value of largest size. A coupling is the size of eQVzz/h, for the isotope's tabulated quadrupole moment Q (Stone, IAEA, INDC(NDS)-0833, 2021). A site's number counts its element's sites in the structure's order.", "Spin–orbit coupling is left out, which can move the gradients at and beside Sb. In our tests it moved some heavy elements' by next to nothing, and Bi's in Bi₂Se₃ by over half."], "caution": "Some of these results are doubtful; see the notes after them.", "structure": {"cell": {"a": 12.49, "b": 4.202, "c": 6.044, "beta": 88.3}, "sites": [["Sb", "4i", 0.0026, 0, 0.2589], ["Sb", "4i", 0.3273, 0, 0.2283], ["As", "4i", 0.3372, 0, 0.7787]], "relaxed_in": "r²SCAN+rVV10", "starting_structure": "a calculated one from the Alexandria database"}, "values": {"sites": {"Sb1": {"Vzz_1e21_V_per_m2": -1.26, "asymmetry": 0.37, "isotope": "121Sb", "quadrupole_coupling_size_MHz": 16.5, "highest_NQR_line_MHz": 4.84}, "Sb2": {"Vzz_1e21_V_per_m2": 2.44, "asymmetry": 0.33, "isotope": "121Sb", "quadrupole_coupling_size_MHz": 32.0, "highest_NQR_line_MHz": 9.4}, "As": {"Vzz_1e21_V_per_m2": -3.61, "asymmetry": 0.42, "Vzz_axis": "towards a neighbouring Sb", "isotope": "75As", "quadrupole_coupling_size_MHz": 27.2, "highest_NQR_line_MHz": 14.0}}}, "ground_state": {"method": "r²SCAN+rVV10", "program": "dft", "energy_above_hull_meV_per_atom": 80, "magnetic_order": "none"}, "notes_on_the_results": {"notes": ["By Löwdin's projections, As's p orbital along the axis of Vzz holds 1.15 electrons, and the two across it 1.12 each on average. These counts move charge from anions to cations, so they compare only between sites with like neighbours, and to about 0.03 electron. In our tests an imbalance of under 0.2 electron followed the gradient poorly.", "At Sb1 and Sb2, a coarser mesh of k-points may change the gradient by up to a quarter, or by 0.04 × 10²¹ V/m² where it is small."]}, "run_times": {"this_property": ["r²SCAN+rVV10 single point with electric field gradients, 2 runs (6 atoms): 13 s (1,200 k-points) and 25 s (2,560 k-points) on 16 vCPUs.", "r²SCAN+rVV10 single point (6 atoms, 540 k-points): 9 s on 16 vCPUs (AMD EPYC).", "Together these used 13 vCPU-minutes."]}}